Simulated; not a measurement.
{"property": "how strain changes a hop's barrier", "host": "polar Hf0.5Zr0.5O2 with its cations ordered", "formula": "HfZrO4", "defect": "an interstitial W", "symbol": "W_i", "method": "Plane-wave PAW DFT, in a supercell of 144 sites with one k-point away from Γ, Gaussian smearing of 0.01 eV and no symmetry, at 0 K and without vibrations, dispersion or spin–orbit coupling. The starts are the lowest form and the highest saddle of the lowest path for long-range travel that a search with elastic bands had found in r²SCAN, without strain and with an older build. r²SCAN relaxed the atoms to 0.005 eV/Å without strain, and to 0.01 at each strain of the series. The saddle, to twice those forces, came from a minimum-mode search that tested its curvature and order once but not its ends, and was mostly followed by relaxations across that mode and our own Newton steps along it. HSE06 and PBEsol each moved the atoms again, without strain. Each method has its own lattice and elastic constants, and its cutoff's middle is 570 eV in r²SCAN, 510 eV in HSE06 and 510 eV in PBEsol. Each relaxed cell was searched for lower electronic states. A strained one starts from the unstrained structure and magnetic order, so another form may come lower under strain. Dipoles come from the stress less the perfect supercell's, averaged over the defect's own symmetry. Charged formation energies have Kumagai and Oba's correction, with r²SCAN's static permittivity and its slope in the strain. Their dipoles take the band edge's own slope, in place of the program's estimated offset. A barrier is a plain difference of energies.", "known_error": "This kind missed its check against measurements. The main methods missed five measured migration volumes, all small, by 93% of their mean size on average. Only one was in a host with a gap, germanium, where r²SCAN has the right sign but over twice the size. No saddle's anisotropy was checked. A migration volume can depend on the supercell's size, mostly in oxides and Ge. In r²SCAN a larger supercell changed 13 of 77 migration volumes by over 10% and 0.5 Å³, with a median of 19% among those. Ten of them were among the 32 in oxides, and two among the five in Ge.", "definitions": "Strain and stress are positive in tension. The conventional cell's a lies along x and its b in the plane of x and y, and tensors are listed as xx, yy, zz, yz, xz and xy. The elastic dipole is minus the formation energy's slope in the strain, with the atoms' chemical potentials fixed. The relaxation volume is that energy's slope in the pressure, where 1 Å³ is 6.24 meV/GPa. It's the crystal's change of volume at a fixed number of sites. An atom's listed neighbours are only its nearest, and may leave out bonds that are over about a tenth longer. A charged defect's values depend on where its electrons go, and have the Fermi level tied to the valence band's top unless they name the conduction band. Where a strain splits either edge, dipoles and slopes take its mean. The barrier is the saddle's energy over the lowest form's, which needn't lie beside it, and leaves out the defect's formation. The migration dipole is the saddle's less the mean over the lowest form's orientations, and a positive migration volume means that pressure raises the barrier. Under biaxial strain the crystal is a film on the named plane with a free face, and under uniaxial stress a bar along the named direction with free sides, both by linear elasticity.", "notes": ["Another saddle on the path lay within 0.15 eV of this one, and could become the highest under strain.", "Another form lay within 0.15 eV of the lowest, and could fall below it under strain.", "Another path's top lay within 0.15 eV of this saddle, and could come lower under strain.", "This charge needn't be the stable one at a given Fermi level.", "Without strain, one such path runs only along one line, or any equivalent one, and the search found none as low that spreads further.", "At some strains the program doubted the state or energy of the saddle (changed_orbitals)."], "host_crystal": {"space_group": "Pc", "a_b_c_Å": {"r²SCAN": [5.265, 5.051, 5.078], "HSE06": [5.256, 5.046, 5.072], "PBEsol": [5.242, 5.034, 5.056]}, "β_in_r²SCAN_degrees": 90.2, "volume_per_atom_Å3": {"r²SCAN": 11.25, "HSE06": 11.21, "PBEsol": 11.12}, "bulk_modulus_GPa": {"r²SCAN": 214, "HSE06": 215, "PBEsol": 215}, "elastic_constants_in_r²SCAN_GPa": {"C11": 374, "C12": 143, "C13": 108, "C15": -1, "C22": 404, "C23": 130, "C25": 3, "C33": 395, "C35": 2, "C44": 92, "C46": -2, "C55": 89, "C66": 130}, "band_gap_eV": {"r²SCAN": 4.47, "HSE06": 5.63, "PBEsol": 3.93}, "gap_under_pressure_meV_per_GPa": {"r²SCAN": 13.0, "HSE06": 10.9, "PBEsol": 14.0}}, "lowest_form": {"charge": 2, "net_spin_μB": 0, "structure_in_r²SCAN": {"point_group_within_0.1_Å": "1", "in_words": "One W lies between the sites, with 7 O at 2.02 to 2.33 Å, 2 Zr at 2.70 to 2.83 Å and 4 Hf at 2.70 to 2.81 Å. The host's other largest moves are O by 0.51 Å.", "nearest_atoms_Å": ["W 0.00 0.00 0.00", "O -1.17 -1.24 -1.10", "O 1.06 1.17 -1.32", "O 0.46 -1.44 1.45", "O 1.32 1.19 1.17", "O -1.24 1.39 1.16", "O 1.49 -1.39 -0.91", "O -1.47 1.27 -1.30", "Zr -0.34 0.14 2.68", "Hf 0.04 2.70 -0.04", "Hf -2.77 0.06 -0.08", "Hf 2.76 0.19 -0.11", "Hf -0.07 -2.80 -0.19", "Zr -0.37 0.08 -2.80"]}, "Bader_charges_and_volumes_in_r²SCAN": "W +1.60 e and 10.9 Å³; the perfect host's Hf +2.73 e and 9.8 Å³; the perfect host's O -1.36 e and 12.0 Å³; the perfect host's Zr +2.70 e and 9.9 Å³", "elastic_dipole_eV": {"r²SCAN": [22.3, 23.1, 22.0, 3.0, -2.2, 5.8], "HSE06": [21.9, 22.4, 21.7, 3.0, -2.3, 5.8], "PBEsol": [20.9, 22.2, 21.7, 3.0, -1.9, 5.8]}, "relaxation_volume_Å3": {"r²SCAN": 16.8, "HSE06": 16.4, "PBEsol": 16.1}, "relaxation_volume_with_the_Fermi_level_at_the_conduction_band_Å3": {"r²SCAN": 20.9, "HSE06": 19.9, "PBEsol": 20.6}}, "saddle": {"charge": 2, "net_spin_μB": 0, "structure_in_r²SCAN": {"point_group_within_0.1_Å": "1", "in_words": "One W lies between the sites, with 3 O at 1.97 to 2.06 Å, 3 O at 2.21 to 2.33 Å, 1 Zr at 2.41 Å and 1 Hf at 2.56 Å. One O has 1 W at 1.98 Å, 2 Hf at 2.10 to 2.15 Å and 1 Zr at 2.62 Å, and lies 0.79 Å from a site of O, which in the perfect crystal has 3 neighbours at a mean 2.11 Å. The host's other largest moves are Zr by 0.87 Å, O by 0.55 Å, O by 0.55 Å and O by 0.42 Å.", "nearest_atoms_Å": ["O -0.38 0.18 0.90", "W 0.38 -0.18 -0.90", "O 1.18 -0.57 -2.66", "O 2.14 -0.57 0.11", "Hf -2.23 1.19 0.88", "Hf 0.52 -1.76 1.12", "O -1.37 0.26 -2.18", "O -0.84 -2.10 -0.53", "O 1.46 1.84 -0.48", "Zr -0.02 1.94 -1.97", "Zr 0.05 1.08 3.31", "O -1.27 2.84 -3.25"]}, "Bader_charges_and_volumes_in_r²SCAN": "W +1.69 e and 11.8 Å³; O -1.29 e and 10.9 Å³", "elastic_dipole_eV": {"r²SCAN": [17.8, 8.2, 25.0, -8.1, -2.1, -14.2], "HSE06": [17.2, 8.2, 26.0, -8.5, -2.1, -14.5], "PBEsol": [17.7, 7.1, 23.6, -8.1, -1.9, -14.9]}, "relaxation_volume_Å3": {"r²SCAN": 13.1, "HSE06": 13.2, "PBEsol": 12.4}, "relaxation_volume_with_the_Fermi_level_at_the_conduction_band_Å3": {"r²SCAN": 17.3, "HSE06": 16.7, "PBEsol": 16.9}}, "hop": {"largest_moves_between_its_ends": "W by (0.5, 1.4, 0.6) Å and Zr by (-0.2, 0.8, -0.2) Å", "barrier_eV": {"r²SCAN": 3.01, "HSE06": 3.19, "PBEsol": 2.95}, "migration_dipole_eV": {"r²SCAN": [-4.4, -14.8, 3.1, -8.1, 0.1, -14.2], "HSE06": [-4.6, -14.1, 4.3, -8.5, 0.2, -14.5], "PBEsol": [-3.1, -15.1, 1.9, -8.1, 0.1, -14.9]}, "migration_volume_Å3": {"r²SCAN": -3.6, "HSE06": -3.2, "PBEsol": -3.7}, "slopes_of_the_barrier": {"meV_per_%_of_biaxial_strain": {"(0 0 1)": {"r²SCAN": 211, "HSE06": 213, "PBEsol": 195}}, "meV_per_%_of_strain_under_uniaxial_stress": {"[1 0 0]": {"r²SCAN": 5, "HSE06": 13, "PBEsol": -14}}}, "classical_rates_with_an_assumed_prefactor_of_1e13_per_s": {"at_400_°C": {"log10_of_hops_per_s": {"r²SCAN": -9.5, "HSE06": -10.9, "PBEsol": -9.1}, "factor_at_1_GPa_of_pressure": {"r²SCAN": 1.5, "HSE06": 1.4, "PBEsol": 1.5}, "range_of_the_methods_in_decades": 1.8}}}, "agreement_of_the_methods": "Each of the defect's volumes and slopes has 3 methods. Of the 7 that aren't close to zero, they differ on the sign of 1 (the uniaxial slope for the barrier on [1 0 0]), and their range is a median 6% of the largest size.", "series_in_r²SCAN": {"hydrostatic_pressure": {"volume_change_%": [-1.5, 0.0, 1.5], "pressure_GPa": [3.35, 0.0, -3.07], "lowest_form": {"mean_distance_from_W_to_its_6_nearest_O_Å": [2.118, 2.122, 2.125]}, "saddle": {"mean_distance_from_W_to_its_3_nearest_O_Å": [2.004, 2.004, 2.001]}, "barrier_eV": [2.932, 3.009, 3.077]}, "biaxial_strain_on_(0 0 1)": {"strain_%": [-2.0, -1.0, 0.0, 1.0, 2.0], "stress_GPa": [-10.07, -4.84, 0.0, 4.34, 8.03], "volume_change_per_unit_strain": 1.4, "lowest_form": {"mean_distance_from_W_to_its_6_nearest_O_Å": [2.119, 2.12, 2.122, 2.124, 2.127]}, "saddle": {"mean_distance_from_W_to_its_3_nearest_O_Å": [1.998, 2.006, 2.004, 1.997, 1.99]}, "barrier_eV": [2.553, 2.782, 3.009, 3.202, 3.364]}, "uniaxial_stress_along_[1 0 0]": {"strain_%": [-1.0, 0.0, 1.0], "stress_GPa": [-3.23, 0.0, 3.01], "volume_change_per_unit_strain": 0.53, "lowest_form": {"mean_distance_from_W_to_its_6_nearest_O_Å": [2.124, 2.122, 2.12]}, "saddle": {"mean_distance_from_W_to_its_3_nearest_O_Å": [2.002, 2.004, 2.007]}, "barrier_eV": [3.008, 3.009, 3.021]}}, "run_times": ["r²SCAN relaxation and search for lower states of the perfect supercell, in the DFT code (144 atoms): 185 s on 8 vCPUs (AMD EPYC).", "r²SCAN relaxation and search for lower states, in the DFT code (145 atoms): 712 s on 8 vCPUs (AMD EPYC).", "r²SCAN relaxations and searches for lower states under strain of the perfect supercell, in the DFT code, 3 runs (144 atoms): 378 to 863 s each on 8 vCPUs (AMD EPYC).", "r²SCAN relaxations and searches for lower states under strain, in the DFT code (145 atoms): 3,617 s on 8 vCPUs (AMD EPYC).", "r²SCAN saddle search and search for lower states, in the DFT code (145 atoms): 2,153 s on 8 vCPUs (AMD EPYC).", "r²SCAN saddle searches and searches for lower states under strain, in the DFT code (145 atoms): 13,158 s on 8 vCPUs (AMD EPYC).", "HSE06 relaxation and search for lower states of the perfect supercell, in the DFT code (144 atoms): 38 s on one H100.", "HSE06 relaxation and search for lower states, in the DFT code (145 atoms): 40 s on one H200.", "HSE06 saddle search and search for lower states, in the DFT code (145 atoms): 67 s on one H200.", "PBEsol relaxation and search for lower states of the perfect supercell, in the DFT code (144 atoms): 92 s on 8 vCPUs (AMD EPYC).", "PBEsol relaxation and search for lower states, in the DFT code (145 atoms): 194 s on 8 vCPUs (AMD EPYC).", "PBEsol saddle search and search for lower states, in the DFT code (145 atoms): 462 s on 8 vCPUs (AMD EPYC)."]}